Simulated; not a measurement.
{"formula": "CsBr", "space_group": "Pm-3m", "property": "the optical frequencies, with the atoms that move in each", "method": {"name": "lattice dynamics at Γ, starting from the crystal as relaxed in optB86b-vdW", "program": "VASP 6.6.1", "run_in": "optB86b-vdW", "as_run": ["VASP calculated the vibrations at Γ from displacements in optB86b-vdW, for the relaxed crystal."], "in_general": "The harmonic frequencies at the zone centre of the primitive cell are calculated in the ground state's own method and magnetic order, for a metal or an insulator. They leave out the longitudinal shift, anharmonicity and the rest of the zone, so they can't show that a crystal is stable. Against 15 or more crystals' measurements, r²SCAN's and HSE06's highest frequency was typically 2 or 3% off, more if soft. Our DFT code gives the force constants, or VASP the forces on displaced atoms, from which our own scripts take them. The scripts impose the crystal's symmetry and the acoustic sum rule, and find the modes."}, "notes": ["VASP calculated the vibrations at Γ from displacements in optB86b-vdW, for the relaxed crystal."], "structure": {"cell": {"a": 4.263}, "sites": [["Cs", "1a", 0, 0, 0], ["Br", "1b", 0.5, 0.5, 0.5]], "relaxed_in": "optB86b-vdW", "starting_structure": "a measured one from the Crystallography Open Database"}, "values": {"lowest_optical_vibration_at_Γ_in_cm⁻¹": 76, "highest_vibration_at_Γ_without_the_longitudinal_shift_in_cm⁻¹": 76}, "notes_on_the_results": {"notes": ["Optical vibrations at Γ in cm⁻¹: 76 (×3). Its kinetic energy is 62% Br and 38% Cs. In a polar crystal these are the transverse frequencies.", "Each element's frequency in cm⁻¹, if one of its atoms moved in every primitive cell, all in step, with the other atoms held, as a root mean square over sites and directions: Cs 46 and Br 60. The root mean square of all the frequencies at Γ, with the three acoustic ones as zero, is 54 cm⁻¹."]}, "run_times": {"this_calculation": ["VASP, optB86b-vdW forces in one displaced cell for Γ phonons, 2 runs (2 atoms, 108 k-points): 19 s each on 16 vCPUs (AMD EPYC)."]}}